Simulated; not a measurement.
{"formula": "ScAu", "space_group": "Pm-3m", "property": "electron–phonon coupling and superconductivity", "method": {"name": "An attempt at harmonic phonons and their coupling to the electrons by linear response in r²SCAN, without spin–orbit coupling", "program": "dft", "known_error": "In our tests, several metals that have been made had an imaginary phonon in PBEsol, and of the 48 that didn't, three had one in r²SCAN."}, "structure": {"cell": {"a": 3.384}, "sites": [["Sc", "1a", 0, 0, 0], ["Au", "1b", 0.5, 0.5, 0.5]], "relaxed_in": "r²SCAN", "starting_structure": "a measured one from the Crystallography Open Database"}, "values": {"electron_phonon_coupling_lambda": null, "superconducting_temperature_K": null}, "ground_state": {"method": "r²SCAN", "program": "dft", "energy_above_hull_meV_per_atom": 0, "magnetic_order": "none"}, "notes_on_the_results": {"notes": ["No value is given. In r²SCAN it has an imaginary harmonic phonon, of 2.8i meV at q = (0.4, 0.4, 0) in the reciprocal axes of the cell that is given. The crystal may distort, or be held by its atoms' own motion, or the functional may be wrong. A mode this small can also come from too few k-points. In that phonon, Au has 84% of the atoms' mean square displacement and Sc 16%. Of the mean square motion between Au and its nearest neighbours (Sc), 9% is along the bonds and the rest across them. There were 2 runs, in which the phonons' mesh, the k-points and the Fermi surface's mesh stood for supercells of the following widths. At 14, 43 and 115 Å, some phonons came out imaginary between the calculated wavevectors. At 17, 51 and 135 Å, a calculated phonon was imaginary, at 2.8i meV. Spin–orbit coupling is left out, which may matter with Au."]}, "run_times": {"this_property": ["r²SCAN single point (2 atoms, 256 k-points): 3 s on 4 vCPUs (AMD EPYC).", "r²SCAN relaxation, 2 runs (2 atoms): 4 s (2,916 k-points, 3 steps) and 8 s (5,488 k-points, 2 steps) on 4 vCPUs.", "r²SCAN DFPT electron–phonon coupling with its ground state, Boltzmann resistivity and Eliashberg equations, completed despite an imaginary phonon (2 atoms, 1,458 k-points, 54-point q-mesh, 27,648-point fine k- and q-mesh): 2.1 min on 16 vCPUs (AMD EPYC).", "r²SCAN DFPT electron–phonon coupling with its ground state, Boltzmann resistivity and Eliashberg equations, stopped early after an imaginary phonon (2 atoms, 15×15×15 k-mesh, 5×5×5 q-mesh): 80 s on 16 vCPUs (AMD EPYC).", "Together these used 56 vCPU-minutes."]}}